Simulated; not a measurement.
{"material": "amorphous Al₀.₇La₀.₃O₁.₅ on Si", "family": "amorphous insulators on silicon, germanium and other cubic channels", "design": {"channel": "Si", "host": "Al", "guest": "La", "share": 0.3, "nitrogen": 0}, "what": "one cell of amorphous Al₀.₇La₀.₃O₁.₅", "formula": "Al31La13O66", "method": "Quenched from the melt with the learned potential PET-MAD, which also gave the vibrations, and relaxed with its cell in r²SCAN (our DFT code). The gap with vibrations is from one snapshot, so its difference from the gap at rest is noisy. A gap is at Γ. It passes over one filled level for every 20 anions, and up to as many empty ones that are spread over fewer than ten atoms. Our DFT code is version 0.2.0, and VASP is version 6.6.1, in our patched build r10. PET-MAD gives forces in two ways, as the gradient of its energy and by a quicker direct prediction, which needn't agree with it. This cell was quenched with the gradient, and the glasses in the method's own check against measurements with the direct forces. The optical permittivity is from r²SCAN in VASP.", "check_against_measurements": {"summary": "This method failed its check, against internal photoemission from one group on 12 channels and photoemission from seven groups on silicon. Between channels, a change in the insulator's conduction edge over the channel's valence edge was 0.68 eV off (root mean square), where 0.5 was allowed and predicting no change gives 0.70. A change of insulator was 0.69 eV off for electrons, against 0.64, and 0.87 for holes, against 0.92. Without silica, both were about twice as far off as predicting no change. Against internal photoemission, the conduction edges of insulators other than silica lay 0.5 eV too low on silicon, on average, and 0.5 eV too high on germanium. Barriers for holes were 0.7 eV too high on average, and Al₂O₃'s and HfO₂'s on silicon 0.9 to 2.3 eV too high. Nine of the alloy channels weren't compared, SiGe among them. The channel's gap, which the barrier for electrons subtracts, is unchecked, as are the density, the permittivity and the bonds.", "properties": {}}, "caveats": ["By our own rule, a cell is partly crystallised if its cations' strongest Bragg peak is over half a perfect crystal's. Glassy ones have 0.15 to 0.4 of it, and some lie between.", "The hybrid's gaps of these glasses can miss those of real films by about 2 eV either way. Silica's is 9.9 eV against a measured 8.9 (Afanas'ev and Stesmans, 2000)."], "quench_ps": 13.8, "partly_crystallised": false, "density_g_cm3": 3.998, "optical_permittivity_zz": 2.99, "gap_ev": {"r2scan": 4.226, "hse06": 5.272, "dielectric_dependent_pbe0": 6.79, "dielectric_dependent_pbe0_with_vibrations": 6.673}, "cations": {"Al": {"anions_around": 4.032, "median_bond_angstrom": 1.761}, "La": {"anions_around": 6.923, "median_bond_angstrom": 2.527}}, "largest_force_left_ev_angstrom": 0.04, "structure_from_learned_potential": {"lattice_angstrom": [[11.529, 0.0, 0.0], [0.0, 11.529, 0.0], [0.0, 0.0, 11.529]], "sites_fractional": [["La", 0.0228, 0.9349, 0.004], ["O", 0.731, 0.1072, 0.9384], ["O", 0.9188, 0.4793, 0.3612], ["Al", 0.6574, 0.8059, 0.8093], ["Al", 0.9211, 0.7644, 0.7271], ["La", 0.4066, 0.9046, 0.8891], ["O", 0.9347, 0.617, 0.6931], ["Al", 0.1379, 0.7254, 0.1524], ["Al", 0.0029, 0.8573, 0.3496], ["O", 0.9064, 0.2606, 0.77], ["Al", 0.7433, 0.4966, 0.0627], ["O", 0.1146, 0.9135, 0.4321], ["La", 0.8784, 0.2485, 0.9907], ["Al", 0.708, 0.9755, 0.0145], ["Al", 0.2883, 0.2909, 0.7864], ["Al", 0.3398, 0.5727, 0.7681], ["O", 0.6164, 0.2483, 0.3322], ["La", 0.8159, 0.9813, 0.5768], ["Al", 0.4295, 0.8992, 0.4591], ["O", 0.5276, 0.7844, 0.4973], ["O", 0.2137, 0.4116, 0.1135], ["O", 0.6123, 0.8992, 0.9226], ["O", 0.4566, 0.5415, 0.8611], ["Al", 0.1731, 0.0479, 0.3972], ["O", 0.0704, 0.591, 0.1818], ["O", 0.2728, 0.7197, 0.2238], ["Al", 0.0233, 0.5893, 0.3311], ["O", 0.4254, 0.7077, 0.0125], ["O", 0.3757, 0.2148, 0.6832], ["O", 0.549, 0.2898, 0.0627], ["O", 0.667, 0.9777, 0.1604], ["O", 0.8567, 0.2252, 0.2999], ["O", 0.3742, 0.1388, 0.1061], ["La", 0.1728, 0.2226, 0.0794], ["La", 0.1665, 0.8254, 0.6194], ["Al", 0.9562, 0.1077, 0.2805], ["O", 0.6614, 0.0471, 0.6869], ["O", 0.0084, 0.0948, 0.8985], ["O", 0.6689, 0.6722, 0.8806], ["O", 0.4658, 0.3742, 0.4927], ["Al", 0.0228, 0.157, 0.7646], ["O", 0.7436, 0.383, 0.1737], ["O", 0.2627, 0.4396, 0.7448], ["O", 0.6258, 0.5716, 0.4018], ["La", 0.4003, 0.4581, 0.07], ["Al", 0.6377, 0.122, 0.8168], ["O", 0.8241, 0.6022, 0.126], ["O", 0.7972, 0.4309, 0.9348], ["La", 0.809, 0.585, 0.5237], ["O", 0.6574, 0.2645, 0.7468], ["Al", 0.8778, 0.3774, 0.2557], ["O", 0.343, 0.2885, 0.9301], ["O", 0.2503, 0.0541, 0.2732], ["Al", 0.5029, 0.4787, 0.385], ["O", 0.0399, 0.8327, 0.2], ["O", 0.5147, 0.7942, 0.7452], ["Al", 0.3099, 0.0808, 0.6423], ["O", 0.8367, 0.8927, 0.0225], ["O", 0.1697, 0.7763, 0.0144], ["O", 0.0035, 0.1102, 0.1372], ["O", 0.6923, 0.8188, 0.3461], ["O", 0.2687, 0.9655, 0.7328], ["O", 0.5964, 0.5299, 0.042], ["Al", 0.4017, 0.7682, 0.1495], ["O", 0.2122, 0.1173, 0.5298], ["O", 0.3774, 0.5651, 0.3924], ["O", 0.3826, 0.9102, 0.103], ["O", 0.6464, 0.6186, 0.6404], ["O", 0.2398, 0.6856, 0.7909], ["Al", 0.5422, 0.6377, 0.9518], ["Al", 0.5835, 0.7142, 0.3691], ["Al", 0.5167, 0.6968, 0.6253], ["Al", 0.2828, 0.6795, 0.3731], ["O", 0.0302, 0.7964, 0.8293], ["O", 0.0951, 0.3481, 0.5604], ["Al", 0.7395, 0.1858, 0.387], ["La", 0.276, 0.4438, 0.5284], ["O", 0.1518, 0.608, 0.4176], ["Al", 0.7931, 0.2798, 0.6679], ["O", 0.1587, 0.2199, 0.7584], ["Al", 0.1281, 0.6964, 0.8932], ["O", 0.6857, 0.0459, 0.4148], ["O", 0.7851, 0.8327, 0.7339], ["O", 0.8045, 0.4285, 0.6472], ["Al", 0.6018, 0.3245, 0.2022], ["La", 0.8125, 0.7747, 0.1857], ["O", 0.4951, 0.4244, 0.2436], ["Al", 0.0735, 0.468, 0.0664], ["O", 0.9042, 0.9737, 0.3342], ["O", 0.3932, 0.6055, 0.6301], ["La", 0.5424, 0.1925, 0.5549], ["O", 0.3087, 0.8056, 0.4577], ["O", 0.475, 0.9661, 0.3219], ["O", 0.9897, 0.1088, 0.6224], ["O", 0.0597, 0.154, 0.3843], ["Al", 0.4534, 0.1972, 0.9916], ["O", 0.9797, 0.3705, 0.1468], ["O", 0.9402, 0.7165, 0.3688], ["O", 0.5058, 0.725, 0.2439], ["Al", 0.3783, 0.0215, 0.2046], ["Al", 0.0781, 0.201, 0.534], ["Al", 0.6319, 0.9559, 0.3039], ["O", 0.078, 0.5629, 0.9402], ["O", 0.7683, 0.2149, 0.5336], ["O", 0.498, 0.103, 0.8823], ["La", 0.6617, 0.4797, 0.7886], ["O", 0.9696, 0.8405, 0.6027], ["O", 0.4205, 0.0194, 0.5513], ["O", 0.0594, 0.3425, 0.9497], ["La", 0.0228, 0.4412, 0.7686]]}, "structure_after_r2scan": {"lattice_angstrom": [[11.67, -0.049, -0.252], [-0.049, 11.641, 0.07], [-0.252, 0.07, 11.313]], "sites_fractional": [["La", 0.0216, 0.9313, 0.0048], ["O", 0.7365, 0.1085, 0.9398], ["O", 0.9211, 0.4794, 0.37], ["Al", 0.6602, 0.8018, 0.8087], ["Al", 0.9219, 0.7623, 0.7216], ["La", 0.4171, 0.9061, 0.8857], ["O", 0.9412, 0.6176, 0.6875], ["Al", 0.1352, 0.7232, 0.1573], ["Al", 0.9995, 0.8553, 0.3521], ["O", 0.9061, 0.2551, 0.7741], ["Al", 0.7377, 0.4983, 0.0711], ["O", 0.1164, 0.9116, 0.43], ["La", 0.8755, 0.2541, 0.9964], ["Al", 0.7123, 0.9771, 0.0141], ["Al", 0.2888, 0.2943, 0.7786], ["Al", 0.3363, 0.5756, 0.7643], ["O", 0.615, 0.2464, 0.3365], ["La", 0.8155, 0.9841, 0.5811], ["Al", 0.432, 0.9005, 0.4589], ["O", 0.528, 0.7842, 0.4933], ["O", 0.2122, 0.4027, 0.1168], ["O", 0.6199, 0.9016, 0.916], ["O", 0.4527, 0.541, 0.8621], ["Al", 0.1738, 0.0448, 0.393], ["O", 0.0741, 0.5872, 0.1879], ["O", 0.2732, 0.7236, 0.2266], ["Al", 0.0231, 0.5893, 0.3366], ["O", 0.4238, 0.7129, 0.0055], ["O", 0.3721, 0.2154, 0.6802], ["O", 0.5469, 0.2906, 0.065], ["O", 0.6675, 0.977, 0.1583], ["O", 0.8557, 0.2228, 0.3011], ["O", 0.3731, 0.1364, 0.101], ["La", 0.1716, 0.2139, 0.071], ["La", 0.1646, 0.8256, 0.6196], ["Al", 0.952, 0.1056, 0.2784], ["O", 0.6637, 0.0488, 0.6879], ["O", 0.0393, 0.097, 0.9053], ["O", 0.6641, 0.6711, 0.8878], ["O", 0.4693, 0.3787, 0.4959], ["Al", 0.0272, 0.1613, 0.7681], ["O", 0.7404, 0.3868, 0.1858], ["O", 0.2631, 0.4422, 0.7378], ["O", 0.6243, 0.5744, 0.3981], ["La", 0.3948, 0.4523, 0.0673], ["Al", 0.6385, 0.1233, 0.8169], ["O", 0.8252, 0.6017, 0.1309], ["O", 0.7834, 0.4296, 0.943], ["La", 0.806, 0.5836, 0.5226], ["O", 0.6567, 0.265, 0.7454], ["Al", 0.8788, 0.3772, 0.2636], ["O", 0.3438, 0.2888, 0.9263], ["O", 0.2519, 0.0532, 0.2703], ["Al", 0.5013, 0.483, 0.3859], ["O", 0.0373, 0.8275, 0.2016], ["O", 0.5173, 0.7933, 0.7413], ["Al", 0.3193, 0.0774, 0.6382], ["O", 0.8372, 0.8938, 0.0231], ["O", 0.1661, 0.7735, 0.0178], ["O", 0.9973, 0.1128, 0.1343], ["O", 0.6943, 0.818, 0.3496], ["O", 0.2775, 0.9645, 0.7311], ["O", 0.5917, 0.5318, 0.053], ["Al", 0.3951, 0.7693, 0.1443], ["O", 0.2135, 0.1109, 0.5296], ["O", 0.3787, 0.5689, 0.3886], ["O", 0.3752, 0.9108, 0.098], ["O", 0.6419, 0.6166, 0.6397], ["O", 0.2329, 0.6812, 0.7886], ["Al", 0.5385, 0.6369, 0.956], ["Al", 0.5832, 0.7166, 0.366], ["Al", 0.5143, 0.6959, 0.6225], ["Al", 0.2849, 0.6833, 0.3791], ["O", 0.0299, 0.7961, 0.8286], ["O", 0.1035, 0.3435, 0.5428], ["Al", 0.7406, 0.1842, 0.3874], ["La", 0.2738, 0.4422, 0.5193], ["O", 0.1554, 0.6129, 0.424], ["Al", 0.791, 0.2822, 0.672], ["O", 0.1513, 0.241, 0.7586], ["Al", 0.1269, 0.6946, 0.8934], ["O", 0.6908, 0.0443, 0.413], ["O", 0.7854, 0.824, 0.7315], ["O", 0.8026, 0.4298, 0.6532], ["Al", 0.6001, 0.3278, 0.2068], ["La", 0.8077, 0.7729, 0.1854], ["O", 0.4917, 0.421, 0.2461], ["Al", 0.0733, 0.4647, 0.0724], ["O", 0.9037, 0.9706, 0.3298], ["O", 0.3885, 0.611, 0.6272], ["La", 0.5435, 0.1968, 0.5487], ["O", 0.3109, 0.8097, 0.4622], ["O", 0.4779, 0.9655, 0.3198], ["O", 0.9952, 0.1095, 0.6241], ["O", 0.0614, 0.1483, 0.3802], ["Al", 0.4536, 0.1972, 0.9903], ["O", 0.9744, 0.3748, 0.1526], ["O", 0.9405, 0.7138, 0.3709], ["O", 0.5076, 0.7307, 0.2357], ["Al", 0.3763, 0.0198, 0.2017], ["Al", 0.0834, 0.1962, 0.5318], ["Al", 0.6332, 0.953, 0.3027], ["O", 0.0808, 0.5602, 0.9418], ["O", 0.7688, 0.2161, 0.5362], ["O", 0.5025, 0.1061, 0.8825], ["La", 0.6537, 0.4786, 0.7888], ["O", 0.9652, 0.8425, 0.5969], ["O", 0.4265, 0.0222, 0.5483], ["O", 0.0508, 0.3452, 0.9541], ["La", 0.0285, 0.4392, 0.7677]]}, "run_times": ["r²SCAN and HSE06 on the channel's crystal in our DFT code (8 atoms): 26 s on 16 vCPUs (Intel Xeon).", "melt and quench of the insulator on the channel with PET-MAD, 10 runs (229 atoms): 873 to 1,514 s each on 16 vCPUs (AMD EPYC, Intel Xeon).", "r²SCAN relaxation of the stack in our DFT code, 10 runs (229 atoms): 102 to 176 s each on 16 vCPUs (AMD EPYC, Intel Xeon).", "melt, quench and vibrations of the glass with PET-MAD, on its energy's gradient, 6 runs (110 atoms): 4,251 to 4,314 s each on 4 vCPUs (AMD EPYC).", "r²SCAN relaxation of the glass in our DFT code, 6 runs (110 atoms): 75 to 379 s each on 16 vCPUs (AMD EPYC, Intel Xeon).", "levels of the glass in our DFT code, once with HSE06 and twice with dielectric-dependent PBE0, 6 runs (110 atoms): 180 to 323 s each on 16 vCPUs (AMD EPYC)."]}